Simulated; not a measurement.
{"formula": "KAgGaF6", "space_group": "C2", "property": "magnetic ground state among collinear orders", "method": {"name": "r²SCAN", "program": "dft", "known_error": "On insulators without a U in our tests, it told rightly whether a magnet has a net moment or is an antiferromagnet in 124 of 135, missed measured ordered moments by 0.4 μB on average, and gave an order to 9 of 22 that really have none. Its competing phases and elements may have used any of our builds. Put on one zero, their energies agreed within 0.13 meV per atom in nine of ten, but about one magnetic run in fifty ended in another state."}, "notes": ["The moments are spins alone, and a site's is that within a sphere whose radius is about 0.4 of its atom's shortest bond.", "A label such as F1 counts that element's sites, in the structure's order."], "caution": "Some of these results are doubtful; see the notes after them.", "structure": {"cell": {"a": 5.705, "b": 9.345, "c": 5.524, "beta": 91.87}, "sites": [["K", "2a", 0, 0, 0], ["Ag", "2b", 0, 0.6718, 0.5], ["Ga", "2b", 0, 0.3341, 0.5], ["F", "4c", 0.1253, 0.4901, 0.6948], ["F", "4c", 0.1356, 0.2047, 0.7139], ["F", "4c", 0.2112, 0.8325, 0.6753]], "relaxed_in": "r²SCAN", "starting_structure": "a calculated one from the Alexandria database"}, "values": {"magnetic_order": "ferromagnetic", "kind_of_order_is_decided_in_this_method": false, "net_moment_μB_per_formula_unit": 1.0, "magnetisation_T": 0.079, "site_moments_μB": {"Ag": 0.59, "F1": 0.1, "F3": 0.09}, "list_of_orders": [{"order": "spins opposed in none of the Ag–Ag pairs at 5.47 Å and all at 5.52 Å", "energy_meV_per_magnetic_atom": 0.0}, {"order": "parallel spins", "energy_meV_per_magnetic_atom": 0}, {"order": "spins opposed in half of the Ag–Ag pairs at 5.47 Å and all at 5.52 Å", "energy_meV_per_magnetic_atom": 0.3}, {"order": "spins opposed in half of the Ag–Ag pairs at 5.47 Å and none at 5.52 Å", "energy_meV_per_magnetic_atom": 0.3}, {"order": "spins opposed in all of the Ag–Ag pairs at 5.47 Å and none at 5.52 Å", "energy_meV_per_magnetic_atom": 0.3}]}, "ground_state": {"method": "r²SCAN", "program": "dft", "energy_above_hull_meV_per_atom": 44}, "notes_on_the_results": {"notes": ["By their coarse meshes of k-points, the list's energies can be several meV off.", "The lowest orders that were compared lie within 1 meV per magnetic atom of each other, so in this method the crystal would order only below about 10 K, if at all, unless other pairs of spins couple more strongly.", "The magnetic order is undecided, since the lowest states are too close to rank with confidence. One of them has opposed spins and no net moment, and the values are for another.", "This is the lowest state found from seven collinear starts. The list's distances and energies, per Ag, are from rougher runs with fewer k-points, on the structure relaxed from parallel spins. With the full k-points, and relaxed only where that promised a gain, the best other state lies within 0.1 meV per Ag of it. In the rougher runs, an opposed order at +0.3 meV per Ag has a gap in r²SCAN that is 0.11 eV wider than parallel spins'. The list leaves out further states, from +0.3 up.", "Without a U, the gap in r²SCAN of a compound with moments on an open d shell can be several times too narrow."]}}